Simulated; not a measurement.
{"formula": "NH4Cl", "space_group": "P-43m", "property": "the elastic constants, and the bulk, shear and Young's moduli, in a hybrid", "method": {"name": "small strains in a hybrid, starting from the crystal as relaxed in B3LYP", "program": "dft", "run_in": "B3LYP", "as_run": ["The DFT code strained the relaxed crystal in B3LYP. Its stresses are corrected for a coarse k-mesh by runs of r²SCAN."], "in_general": "The crystal is strained slightly along each independent direction, in the hybrid that relaxed it and its own magnetic order. Each cell's atoms are relaxed on a coarse k-mesh, and r²SCAN's change of stress on a fine one corrects for that, except in a magnetic or correlated insulator, or where a strain nearly closes r²SCAN's gap. The moduli are Hill's means at 0 K. The DFT code relaxes the crystal and each strained cell's atoms, and gives the stresses. Our own scripts combine them and fit the constants.", "caveats": ["At room temperature it is cubic, with its NH₄ ions in two orientations at random. This is the cubic form that it takes when cold, in which they all have the same."]}, "notes": ["The DFT code strained the relaxed crystal in B3LYP. Its stresses are corrected for a coarse k-mesh by runs of r²SCAN."], "structure": {"cell": {"a": 3.924}, "sites": [["N", "1a", 0, 0, 0], ["H", "4e", 0.1514, 0.1514, 0.1514], ["Cl", "1b", 0.5, 0.5, 0.5]], "relaxed_in": "B3LYP", "starting_structure": "a calculated one from the Materials Project"}, "values": {"bulk_modulus_in_GPa": 21, "shear_modulus_in_GPa": 11, "Young's_modulus_in_GPa": 27}, "notes_on_the_results": {"notes": ["Elastic constants in GPa (atoms relaxed under strains of about 1%): C₁₁ = 42.6, C₁₂ = 10.4, C₄₄ = 7.9.", "A polycrystal, by Hill's mean: bulk modulus 21.1 GPa, shear modulus 10.5 GPa, Young's modulus 27.1 GPa, Poisson's ratio 0.29.", "Held at the hybrid's lattice and not its own, and with its atoms relaxed, r²SCAN gives a bulk modulus of 17.9 GPa and a shear modulus of 10.5 GPa."]}, "run_times": {"this_calculation": ["r²SCAN relaxation in a fixed cell for the elastic constants, 3 runs (6 atoms, 500 k-points): from 5 s (3 steps) to 10 s (5 steps) on 4 vCPUs (Intel Xeon), summing to 24 s.", "B3LYP relaxation in a fixed cell for the elastic constants, 2 runs (6 atoms, 54 k-points, 3 steps): 6 to 8 s each on 16 vCPUs.", "r²SCAN single point for the elastic constants, 4 runs (6 atoms): from 3 s (54 k-points) to 5 s (500 k-points) on 4 vCPUs, summing to 16 s.", "Together these used 6.4 vCPU-minutes."]}}